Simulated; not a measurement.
{"formula": "La3Co2Ni7", "space_group": "R-3m", "property": "relaxed structure and formation energy", "method": {"name": "r²SCAN", "program": "dft", "known_error": "On magnetic metals in our tests, it missed measured formation enthalpies by 0.08 eV per atom and volumes by 2% on average. Its competing phases and elements may have used any of our builds. Put on one zero, their energies agreed within 0.13 meV per atom in nine of ten, but about one magnetic run in fifty ended in another state."}, "notes": ["A learned potential took the relaxation's first steps, and DFT finished it. No distortion of lower symmetry was looked for, except any that an order of spins or orbitals brings, so the crystal may be unstable against one.", "The hull is built from a list of measured and predicted phases of these elements, in the same method. Most of those were relaxed by a learned potential and then loosely by DFT, which in a few left the potential's cell as it was.", "In our tests the cohesive energies of 22 transition metals missed by 0.4 eV per atom on average, and a compound carries its elements' errors in proportion.", "The states at the Fermi level are averaged over about 0.1 eV.", "A label such as La1 counts that element's sites, in the structure's order.", "The formation energy is relative to double hcp La, ferromagnetic fcc Co (lower in r²SCAN than its usual form) and ferromagnetic fcc Ni.", "Our list of phases has no other structure of this formula, so none was compared.", "r²SCAN puts the magnetic metals Cr, Fe and Co too low in energy beside many of their compounds, so one that has been made can seem unstable, most of all where that element is among its competing phases. In our tests, the formation energies of CoSb, Co₂P, Zr₂Co, HfCo₂, FeGe, FeSi and Cr₃Si lay about 0.1 to 0.2 eV per atom above measured ones, but those of Pt's alloys with Cr or Fe (CrPt₃, FePt, FePt₃ and Fe₃Pt) lay about as far below.", "r²SCAN can give a metal moments that are too large, or that the real one lacks, and can choose the wrong order."], "caution": "Some of these results are doubtful; see the notes after them.", "values": {"formation_energy_eV_per_atom": -0.172, "energy_above_hull_meV_per_atom": 59, "cohesive_energy_eV_per_atom": 4.66, "band_gap_eV": 0.0, "states_at_fermi_level_per_eV_per_atom": 0.84, "unenhanced_sommerfeld_coefficient_mJ_per_K2_per_mol_of_atoms": 1.98, "density_g_per_cm3": 8.64, "volume_Å3_per_atom": 15.13, "magnetic_order": "antiferromagnetic", "kind_of_order_is_decided_in_this_method": false, "net_moment_μB_per_formula_unit": 0.0, "dimensions_of_bonding": 3, "is_polar": false, "nearest_neighbours_Å": {"Co–Ni": 2.45, "Ni–Ni": 2.5, "La–Co": 2.9, "La–Ni": 2.9}, "neighbours": {"La1": "6 Co at 2.90 Å, 12 Ni at 3.20 Å and 2 La at 3.43 Å", "La2": "12 Ni (6 at 2.90, 3 at 2.99 and 3 at 3.25 Å) and 4 La (3 at 3.24 and 1 at 3.43 Å)", "Co": "6 Ni (3 at 2.45 and 3 at 2.46 Å), 3 La at 2.90 Å and 3 Co at 2.90 Å", "Ni1": "6 Ni at 2.61 Å and 6 La at 2.99 Å [icosahedron]", "Ni2": "2 Co at 2.45 and 2.46 Å, 5 Ni (2 at 2.50, 2 at 2.53 and 1 at 2.61 Å) and 5 La (2 at 2.90, 2 at 3.20 and 1 at 3.25 Å) [icosahedron]"}, "lowest_mixture_of_other_formulas": [{"formula": "La7Ni16", "space_group": "I-42m", "share_of_atoms": 0.789, "formation_energy_eV_per_atom": -0.278, "structure_is_from": "the Materials Project"}, {"formula": "Co", "share_of_atoms": 0.167}, {"formula": "La2Ni7", "space_group": "P6_3/mmc", "share_of_atoms": 0.044, "formation_energy_eV_per_atom": -0.257, "structure_is_from": "the Materials Project"}], "energy_above_that_mixture_meV_per_atom": 59}, "structure": {"cell": {"a": 5.022, "c": 24.94}, "sites": [["La", "3a", 0, 0, 0], ["La", "6c", 0, 0, 0.1376], ["Co", "6c", 0, 0, 0.3326], ["Ni", "3b", 0, 0, 0.5], ["Ni", "18h", 0.1657, 0.8343, 0.4128]], "relaxed_in": "r²SCAN", "before_relaxation": {"source": "a calculated one from the Alexandria database", "space_group": "R-3m", "cell": {"a": 5.049, "c": 25.161}, "sites": [["La", "3a", 0, 0, 0], ["La", "6c", 0, 0, 0.1378], ["Co", "6c", 0, 0, 0.3322], ["Ni", "3b", 0, 0, 0.5], ["Ni", "18h", 0.1659, 0.8341, 0.4131]]}}, "notes_on_the_results": {"notes": ["The relaxed crystal is itself among the listed phases, one from Alexandria.", "The magnetic order is undecided, since the lowest states are too close to rank with confidence."]}, "run_times": {"relaxation_and_ground_state": ["The learned potential PET-OMat, first guess at the structure, which DFT may not use (12 atoms): 11 s on 4 vCPUs (AMD EPYC).", "r²SCAN single point, 4 runs (12 atoms): from 17 s (50 k-points, spin-polarised) to 57 s (256 k-points, spin-polarised, light settings) on 4 vCPUs (Intel Xeon), summing to 2.0 min.", "r²SCAN single point, 10 runs (spin-polarised): from 16 s (12 atoms, 512 k-points) to 3.8 min (48 atoms, 64 k-points, light settings) on 16 vCPUs, summing to 11 min.", "r²SCAN relaxation, 3 runs (spin-polarised): from 27 s (12 atoms, 256 k-points, 4 steps) to 67 s (24 atoms, 120 k-points, 6 steps) on 16 vCPUs, summing to 2.6 min.", "r²SCAN single point (24 atoms, 256 k-points, spin-polarised): 2.1 min on 16 vCPUs (AMD EPYC).", "r²SCAN single point with band energies (24 atoms, 256 k-points, bands at 88 k-points, spin-polarised): 2.8 min on 16 vCPUs (AMD EPYC).", "Together these used 5.1 vCPU-hours."]}}